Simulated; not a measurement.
{"material": "amorphous SiO₂/largely crystalline HfO₂ with an oxide layer of 50% In and 50% Th", "family": "dipole layers between amorphous silica and largely crystalline hafnia", "design": {"dopant": "Th", "codopant": "In", "share": 50}, "added_cations_1e14_per_cm2": {"In": 3.63, "Th": 3.63}, "method": "Learned potentials made this structure. NEP89 quenched the two films, and PET-MAD relaxed them, and then, with every mass set to 25 u, melted the middle of the stack at 5000 K, held it at 3200 K for 4.5 ps, cooled it to 1400 K in 9 ps and then to 100 K, and relaxed it. r²SCAN at 500 eV (PAW, Γ point, dipole correction) then relaxed it for up to 12 steps, towards 0.12 eV/Å. Atoms tagged 0 stayed where the potentials put them, and those tagged 2 moved as one body. The undoped stacks' and crystalline oxides' values were calculated beforehand in the DFT code, with the same PAW files. A threshold shift is the vacuum step of a blank, which is the same stack with a layer of HfO₂, less this stack's.", "check_against_measurements": "This method missed its check: for six elements, differences between mean shifts were 0.32 V off, where 0.25 was allowed and predicting no change gives 0.44. That supports a large change's direction, and not its size. The other quantities are unchecked. No measured shift was compared for In. No measured shift was compared for Th.", "limits": "There is no silicon channel, gate metal or fixed charge, and the layer was put at the interface by hand. The potentials have no explicit long-range electrostatics. PET-MAD's energies favour large dipoles more than r²SCAN's do, so it probably exaggerates differences between layers. The slab's free faces can set its gap. The melt's height is fixed by an assumed volume for each oxide, which the added thickness mostly repeats.", "note": "This is one small glass. Its step scatters from glass to glass by 0.6 to 1.2 V, depending on the layer, so only the mean of many is a prediction. A state's shares are as the DFT code divides it among the atoms, and another division would give other shares.", "zero_of_the_shifts": "The blank only adds HfO₂ to HfO₂, which should shift nothing, yet its vacuum step lies 0.26 ± 0.05 V from that of the stack with no layer, for an unknown cause. So the zero of these shifts is unsure by about that much, and those from the blank were mostly more negative than the measured ones. This layer's mean shift is negative from the blank and positive from the stack with no layer, so the calculation doesn't show which way it moves a threshold.", "threshold_shift_of_all_cells_V": {"mean": -0.2, "standard_error": 0.065, "cells": 126, "mean_from_the_stack_with_no_layer": 0.063}, "r2SCAN": {"vacuum_step_hafnia_less_silica_eV": -0.65, "slab_gap_eV": 3.523, "highest_filled_state_shares": {"Si": 0.0, "O": 0.95, "Hf": 0.04, "In": 0.0, "Th": 0.01}, "lowest_empty_state_shares": {"Si": 0.03, "O": 0.55, "Hf": 0.07, "In": 0.32, "Th": 0.03}, "threshold_shift_V": -0.202, "largest_force_left_eV_per_angstrom": 0.66, "dopants": {"In": {"effective_coordination_number": 4.74, "oxygen_bond_angstrom": 2.137, "share_of_its_oxygens_on_Si": 0.35, "share_of_its_oxygens_on_Hf": 0.59}, "Th": {"effective_coordination_number": 5.21, "oxygen_bond_angstrom": 2.321, "share_of_its_oxygens_on_Si": 0.26, "share_of_its_oxygens_on_Hf": 0.58}}, "Si_O_Si_bridges": 43, "oxygens_on_one_Si": 10, "O_O_bonds": 0}, "structure_from_the_learned_potentials": {"cell_angstrom": [10.5, 10.5, 29.0], "elements": "Si O Si O O O O O O Si O O O O Si Si O Si O Si O O O O Si O Si Si O O Si O O Si Si Si O O O Si O Si O O O Si Si Si Si O O O O O O O O O O O Si Si O O Si O O Si O O O O O O O Hf Hf O O Hf O O O Hf O O Hf O Hf O O Hf O Hf O O Hf Hf O O Hf O O Hf O O O O Hf Hf Hf O O O O O Hf O Hf O O O O O O O O Hf Hf O O O Hf Hf Hf O O O O O O Hf Hf O O In O O O O Th O O O O Th In O In Th In O O Th O O", "tags": "0001010000110101000111100111100111110110010100100001100100011101111000111121211111212121212121111122121121212222111221222221121112212212122212221111111111111111111111", "positions_angstrom": [[9.522, 5.212, 6.396], [1.116, 10.161, 7.606], [8.882, 2.516, 6.389], [2.219, 2.465, 11.815], [2.77, 6.05, 5.563], [7.814, 3.134, 12.317], [8.828, 3.955, 5.612], [6.67, 3.954, 8.962], [2.35, 8.626, 5.681], [1.227, 9.735, 6.017], [3.783, 6.272, 14.154], [9.345, 5.25, 12.494], [7.623, 1.512, 6.122], [4.172, 8.323, 9.986], [9.323, 7.994, 6.336], [3.436, 4.503, 9.128], [2.025, 3.406, 5.301], [4.542, 7.228, 8.846], [2.175, 1.933, 7.352], [2.727, 9.107, 10.215], [8.302, 1.042, 10.54], [0.77, 1.621, 9.657], [2.36, 9.014, 11.777], [5.944, 7.46, 8.028], [6.15, 8.318, 6.648], [8.707, 8.662, 12.631], [2.214, 5.894, 14.233], [0.018, 8.068, 9.317], [2.778, 0.086, 9.464], [8.635, 5.38, 7.763], [1.447, 2.0, 5.894], [7.199, 9.154, 10.501], [6.03, 2.172, 10.904], [9.212, 5.835, 10.981], [9.356, 3.617, 12.785], [0.811, 1.751, 11.325], [1.71, 0.561, 5.174], [4.22, 3.116, 9.35], [6.213, 7.462, 12.631], [3.375, 7.465, 6.132], [9.518, 6.581, 5.553], [7.355, 1.638, 11.729], [7.717, 8.217, 6.228], [4.502, 5.724, 9.451], [3.365, 7.484, 7.757], [2.111, 4.739, 6.277], [2.575, 4.051, 11.798], [8.258, 4.146, 8.739], [6.875, 0.624, 7.288], [3.033, 4.495, 7.573], [9.944, 7.774, 7.842], [7.162, 8.651, 15.105], [10.292, 2.96, 11.681], [5.924, 9.937, 6.74], [8.842, 2.826, 7.987], [9.728, 9.368, 9.876], [4.935, 7.755, 5.676], [0.576, 4.932, 6.776], [10.242, 9.147, 5.647], [1.586, 8.259, 9.411], [8.302, 10.122, 9.75], [5.741, 2.649, 9.376], [5.98, 1.523, 8.28], [7.796, 6.652, 10.967], [7.454, 8.11, 11.765], [8.945, 4.499, 10.125], [10.302, 6.817, 10.364], [1.67, 0.915, 8.504], [10.326, 1.927, 6.017], [8.086, 10.448, 8.133], [2.281, 4.594, 10.256], [4.16, 4.22, 12.085], [10.145, 9.575, 17.873], [7.997, 0.976, 15.755], [1.492, 4.894, 23.822], [8.26, 10.024, 14.379], [8.498, 6.339, 22.292], [10.006, 1.648, 18.108], [1.639, 9.198, 19.494], [10.322, 8.152, 19.534], [1.523, 3.936, 20.063], [5.014, 1.407, 20.216], [6.741, 2.503, 21.816], [10.264, 2.845, 19.743], [1.486, 2.451, 23.759], [4.858, 9.11, 19.34], [3.241, 3.746, 23.398], [8.461, 3.875, 19.874], [6.742, 3.753, 23.402], [4.947, 4.925, 16.425], [4.996, 10.145, 23.818], [3.275, 2.618, 19.745], [10.239, 7.746, 21.801], [3.265, 8.02, 19.747], [1.418, 6.674, 20.186], [8.555, 9.185, 19.865], [8.45, 0.188, 18.418], [1.34, 0.536, 18.004], [6.746, 10.473, 22.005], [8.498, 10.151, 23.816], [6.641, 2.637, 19.73], [3.246, 5.217, 22.006], [1.395, 1.401, 20.045], [6.771, 8.04, 19.517], [10.242, 10.472, 21.995], [3.144, 4.066, 18.172], [3.24, 2.496, 21.811], [8.601, 4.451, 16.458], [4.996, 1.088, 22.296], [10.246, 9.0, 23.384], [1.493, 1.085, 22.284], [10.234, 2.5, 21.805], [10.378, 4.372, 18.197], [2.198, 9.755, 16.759], [8.628, 6.665, 19.862], [8.494, 2.458, 23.768], [4.996, 6.336, 22.295], [4.866, 1.985, 15.913], [3.247, 8.998, 23.389], [6.756, 7.751, 21.81], [3.249, 7.745, 21.806], [3.248, 10.469, 21.998], [4.99, 4.897, 23.826], [3.257, 6.634, 18.277], [1.856, 4.858, 15.53], [1.495, 7.703, 23.754], [8.419, 1.337, 20.151], [4.955, 5.313, 18.46], [1.588, 5.41, 18.636], [8.505, 7.707, 23.767], [6.745, 5.224, 22.013], [3.276, 1.23, 18.26], [8.493, 1.092, 22.29], [1.495, 6.331, 22.288], [8.369, 5.206, 18.373], [4.988, 2.454, 23.772], [5.082, 6.662, 20.147], [5.001, 7.704, 23.765], [8.495, 4.902, 23.823], [10.244, 5.218, 22.002], [6.687, 6.582, 18.031], [6.751, 9.001, 23.394], [10.241, 3.747, 23.394], [1.496, 10.145, 23.809], [6.794, 1.485, 18.042], [0.77, 8.367, 16.211], [9.566, 3.186, 14.289], [1.521, 2.223, 16.537], [7.229, 0.647, 12.965], [1.805, 4.989, 12.894], [6.911, 2.99, 15.93], [4.944, 3.895, 19.919], [0.362, 0.48, 12.155], [4.61, 8.515, 16.305], [6.964, 9.356, 17.95], [6.067, 5.132, 12.198], [0.65, 9.08, 12.903], [10.217, 9.475, 14.731], [0.018, 3.558, 16.078], [5.657, 6.994, 15.285], [3.314, 3.339, 16.183], [1.271, 7.245, 14.396], [6.539, 4.831, 14.185], [4.926, 10.389, 17.324], [0.287, 6.989, 17.82], [6.681, 4.033, 18.142]]}, "structure_after_r2SCAN": {"cell_angstrom": [10.5, 10.5, 29.0], "elements": "Si O Si O O O O O O Si O O O O Si Si O Si O Si O O O O Si O Si Si O O Si O O Si Si Si O O O Si O Si O O O Si Si Si Si O O O O O O O O O O O Si Si O O Si O O Si O O O O O O O Hf Hf O O Hf O O O Hf O O Hf O Hf O O Hf O Hf O O Hf Hf O O Hf O O Hf O O O O Hf Hf Hf O O O O O Hf O Hf O O O O O O O O Hf Hf O O O Hf Hf Hf O O O O O O Hf Hf O O In O O O O Th O O O O Th In O In Th In O O Th O O", "tags": "0001010000110101000111100111100111110110010100100001100100011101111000111121211111212121212121111122121121212222111221222221121112212212122212221111111111111111111111", "positions_angstrom": [[9.522, 5.212, 6.396], [1.116, 10.161, 7.606], [8.882, 2.516, 6.389], [2.167, 2.527, 11.833], [2.77, 6.05, 5.563], [7.799, 3.21, 12.293], [8.828, 3.955, 5.612], [6.67, 3.954, 8.962], [2.35, 8.626, 5.681], [1.227, 9.735, 6.017], [3.915, 6.567, 13.603], [9.393, 5.375, 12.457], [7.623, 1.512, 6.122], [4.216, 8.315, 9.996], [9.323, 7.994, 6.336], [3.435, 4.478, 9.12], [2.025, 3.406, 5.301], [4.542, 7.228, 8.846], [2.175, 1.933, 7.352], [2.782, 9.162, 10.167], [8.393, 1.203, 10.478], [0.799, 1.665, 9.639], [2.458, 9.191, 11.717], [5.944, 7.46, 8.028], [6.15, 8.318, 6.648], [8.975, 8.769, 12.557], [2.33, 6.265, 13.927], [0.044, 8.139, 9.294], [2.84, 0.106, 9.376], [8.635, 5.38, 7.763], [1.447, 2.0, 5.894], [7.327, 9.316, 10.5], [6.035, 2.074, 10.881], [9.139, 5.954, 10.977], [9.308, 3.759, 12.704], [0.764, 1.853, 11.298], [1.71, 0.561, 5.174], [4.232, 3.112, 9.346], [6.34, 7.995, 12.702], [3.375, 7.465, 6.132], [9.518, 6.581, 5.553], [7.404, 1.721, 11.697], [7.717, 8.217, 6.228], [4.482, 5.733, 9.472], [3.365, 7.484, 7.757], [2.111, 4.739, 6.277], [2.545, 4.1, 11.762], [8.258, 4.146, 8.739], [6.875, 0.624, 7.288], [3.033, 4.495, 7.573], [9.944, 7.774, 7.842], [7.871, 8.798, 15.182], [10.281, 3.093, 11.636], [5.924, 9.937, 6.74], [8.842, 2.826, 7.987], [9.843, 9.507, 9.806], [4.935, 7.755, 5.676], [0.576, 4.932, 6.776], [10.242, 9.147, 5.647], [1.624, 8.271, 9.424], [8.414, 10.263, 9.73], [5.756, 2.642, 9.397], [5.98, 1.523, 8.28], [7.745, 6.814, 11.056], [7.63, 8.346, 11.788], [8.893, 4.617, 10.116], [10.234, 6.931, 10.349], [1.67, 0.915, 8.504], [10.326, 1.927, 6.017], [8.086, 10.448, 8.133], [2.251, 4.594, 10.204], [4.127, 4.199, 12.045], [10.363, 10.355, 17.554], [8.267, 1.252, 15.747], [1.645, 5.669, 23.422], [8.627, 10.36, 14.365], [8.65, 7.114, 21.892], [10.165, 2.469, 17.63], [1.756, 9.952, 19.239], [10.447, 8.926, 19.19], [1.668, 4.672, 19.688], [5.179, 2.161, 19.824], [6.893, 3.278, 21.416], [10.39, 3.591, 19.352], [1.638, 3.225, 23.359], [4.964, 9.841, 18.932], [3.394, 4.521, 22.998], [8.614, 4.653, 19.494], [6.895, 4.528, 23.003], [5.071, 5.663, 16.098], [5.148, 10.919, 23.419], [3.446, 3.362, 19.364], [10.392, 8.521, 21.401], [3.37, 8.773, 19.349], [1.588, 7.408, 19.802], [8.679, 9.937, 19.441], [8.578, 0.925, 17.898], [1.516, 1.245, 17.665], [6.898, 11.248, 21.605], [8.651, 10.926, 23.416], [6.815, 3.384, 19.335], [3.398, 5.992, 21.607], [1.53, 2.144, 19.615], [6.906, 8.81, 19.138], [10.395, 11.247, 21.595], [3.305, 4.785, 17.815], [3.393, 3.271, 21.411], [8.76, 5.164, 16.091], [5.148, 1.862, 21.896], [10.398, 9.775, 22.985], [1.646, 1.859, 21.884], [10.387, 3.275, 21.405], [10.528, 5.109, 17.83], [2.548, 10.313, 16.65], [8.748, 7.419, 19.486], [8.646, 3.233, 23.368], [5.148, 7.11, 21.895], [5.079, 2.67, 15.503], [3.399, 9.773, 22.989], [6.908, 8.526, 21.41], [3.402, 8.519, 21.406], [3.4, 11.244, 21.598], [5.142, 5.671, 23.427], [3.391, 7.385, 17.858], [2.029, 5.43, 15.34], [1.648, 8.478, 23.354], [8.603, 2.109, 19.71], [5.095, 6.043, 18.121], [1.738, 6.13, 18.268], [8.658, 8.482, 23.367], [6.897, 5.998, 21.613], [3.454, 2.0, 17.866], [8.646, 1.866, 21.89], [1.647, 7.105, 21.888], [8.519, 5.965, 17.994], [5.141, 3.228, 23.372], [5.216, 7.412, 19.758], [5.153, 8.479, 23.365], [8.647, 5.676, 23.423], [10.397, 5.992, 21.602], [6.806, 7.335, 17.634], [6.903, 9.776, 22.995], [10.393, 4.522, 22.994], [1.649, 10.919, 23.409], [6.913, 2.267, 17.64], [1.163, 8.929, 15.97], [9.497, 3.396, 14.246], [1.74, 2.758, 16.111], [7.402, 0.704, 12.922], [1.819, 5.183, 12.755], [7.114, 3.639, 15.597], [5.102, 4.642, 19.562], [0.256, 0.588, 12.083], [4.908, 9.37, 15.592], [7.049, 10.099, 17.594], [5.586, 5.753, 12.171], [0.7, 9.182, 12.724], [10.573, 9.959, 14.586], [0.134, 4.039, 15.885], [5.975, 7.634, 15.112], [3.503, 3.95, 15.875], [1.47, 7.653, 14.097], [6.618, 5.317, 13.932], [5.039, 11.09, 16.912], [0.427, 7.705, 17.499], [6.835, 4.801, 17.767]]}, "run_times": ["melt and quench of 2 cells with the learned potential PET-MAD, 64 runs (166 atoms): 2,127 to 7,478 s each on 4 vCPUs (AMD EPYC, Intel Xeon).", "r²SCAN relaxation, 128 runs (166 atoms): 109 to 1,569 s each on 16 vCPUs (AMD EPYC, Intel Xeon).", "HSE06 single point, 4 runs (166 atoms): 486 to 1,029 s each on 16 vCPUs (AMD EPYC, Intel Xeon)."]}